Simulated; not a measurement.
{"formula": "Bi6SeO12", "space_group": "R-3", "property": "phonon spectrum", "method": {"name": "harmonic phonons by finite displacements in r²SCAN", "program": "The DFT code for the forces and phonopy 4.13 for the interpolation, with our own scripts for the force constants and sums", "known_error": "In our tests of r²SCAN on insulators without moments, the highest optical frequency at Γ, without any longitudinal shift, was typically 1.3% from the measured one (91 crystals) and the entropy at 298 K 1.2% (62), with nine in ten within about 6 and 4%, but one soft polar mode was 30% too low."}, "notes": ["The force constants are from frozen waves at 4 distinct wavevectors, on a superlattice that is at least 13 Å across.", "The LO–TO splitting is from Born charges and ε∞ found by perturbation theory with r²SCAN.", "The sums over the modes are given whether or not the crystal survives to each temperature, and leave out anharmonicity and thermal expansion.", "An instability between the calculated wavevectors could be missed, as could a weak one to a uniform strain.", "The Debye temperature is that of a Debye spectrum with the same mean frequency, and can lie far from the usual one, which rests on the sound waves.", "The dispersion's lines are in the reciprocal axes of the conventional cell, and run from Γ up to the wave that doubles the primitive cell. A point with * is interpolated, which is least sure for the lowest branches, and can make a real mode imaginary. At ζ = 0 the longitudinal modes have their shift for that direction.", "Wavevectors q are in the reciprocal axes of the conventional cell. After ≡ comes the shortest equivalent one.", "The vibrations are calculated without spin–orbit coupling, which can shift them with such heavy atoms.", "The remaining notes are on the crystal's structure and ground state.", "With spin–orbit coupling a gap in r²SCAN is usually too narrow, so it needn't be nearer the real one than the gap without."], "values": {"has_imaginary_modes": false, "highest_frequency_cm-1": 669, "optical_frequencies_at_gamma_cm-1": [69, 69, 69, 77, 77, 80, 89, 92, 92, 108, 108, 125, 126, 136, 136, 140, 140, 154, 159, 191, 191, 210, 218, 218, 242, 242, 247, 271, 271, 282, 282, 307, 314, 331, 331, 361, 370, 370, 392, 392, 432, 458, 464, 465, 465, 484, 516, 516, 522, 571, 571, 587, 587, 667], "frequencies_at_zone_boundary_cm-1": {"q = (1/2, 0, 1/2)": [32, 40, 45, 49, 60, 66, 73, 76, 77, 86, 90, 101, 102, 113, 119, 119, 126, 139, 144, 149, 153, 172, 196, 202, 206, 214, 238, 241, 242, 270, 272, 278, 282, 297, 305, 324, 336, 353, 362, 371, 393, 396, 412, 442, 452, 453, 462, 466, 500, 520, 532, 543, 568, 578, 610, 612, 668], "q = (0, 1/2, 1) ≡ (1/2, 1/2, 0)": [34, 50, 54, 59, 62, 69, 73, 74, 75, 86, 89, 108, 112, 120, 124, 125, 130, 134, 136, 158, 160, 168, 185, 197, 202, 222, 223, 252, 260, 262, 280, 285, 287, 292, 298, 300, 333, 335, 357, 373, 386, 387, 404, 437, 447, 464, 466, 482, 500, 511, 526, 535, 576, 576, 593, 640, 668], "q = (0, 0, 3/2) ≡ (0, 1, 1/2)": [41, 41, 62, 62, 62, 75, 75, 76, 85, 85, 87, 91, 106, 106, 120, 120, 125, 153, 153, 155, 163, 188, 188, 198, 198, 238, 253, 255, 255, 257, 272, 272, 278, 300, 303, 303, 322, 322, 351, 397, 397, 399, 399, 425, 447, 453, 471, 471, 502, 519, 533, 533, 586, 586, 611, 611, 665]}, "dispersion_cm-1": {"(ζ, 0, 0)": {"ζ = 0": [0, 0, 0, 69, 69, 69, 77, 80, 80, 89, 92, 92, 108, 125, 127, 127, 136, 140, 140, 141, 154, 159, 191, 191, 210, 218, 218, 242, 247, 271, 271, 276, 282, 298, 307, 314, 331, 336, 361, 370, 392, 392, 432, 440, 458, 464, 465, 465, 484, 516, 522, 529, 571, 587, 587, 651, 667], "ζ = 3/4*": [35, 45, 52, 57, 65, 67, 72, 75, 82, 83, 90, 110, 115, 116, 118, 123, 127, 135, 146, 152, 164, 173, 188, 192, 209, 212, 243, 246, 256, 263, 272, 276, 283, 293, 298, 314, 333, 335, 359, 375, 382, 394, 399, 435, 442, 466, 467, 475, 505, 512, 528, 533, 575, 581, 599, 632, 668], "ζ = 3/2": [34, 50, 54, 59, 62, 69, 73, 74, 75, 86, 89, 108, 112, 120, 124, 125, 130, 134, 136, 158, 160, 168, 185, 197, 202, 222, 223, 252, 260, 262, 280, 285, 287, 292, 298, 300, 333, 335, 357, 373, 386, 387, 404, 437, 447, 464, 466, 482, 500, 511, 526, 535, 576, 576, 593, 640, 668]}, "(ζ, ζ, 0)": {"ζ = 0": [0, 0, 0, 69, 69, 69, 77, 80, 80, 89, 92, 92, 108, 125, 127, 127, 136, 140, 140, 141, 154, 159, 191, 191, 210, 218, 218, 242, 247, 271, 271, 276, 282, 298, 307, 314, 331, 336, 361, 370, 392, 392, 432, 440, 458, 464, 465, 465, 484, 516, 522, 529, 571, 587, 587, 651, 667], "ζ = 1/3*": [25, 38, 45, 60, 68, 69, 74, 75, 79, 87, 91, 107, 111, 117, 121, 126, 130, 133, 138, 157, 157, 162, 188, 197, 208, 215, 224, 246, 261, 263, 276, 283, 287, 293, 300, 307, 332, 336, 353, 372, 386, 392, 408, 443, 447, 463, 466, 473, 505, 511, 525, 534, 573, 580, 591, 644, 668], "ζ = 1/2": [34, 50, 54, 59, 62, 69, 73, 74, 75, 86, 89, 108, 112, 120, 124, 125, 130, 134, 136, 158, 160, 168, 185, 197, 202, 222, 223, 252, 260, 262, 280, 285, 287, 292, 298, 300, 333, 335, 357, 373, 386, 387, 404, 437, 447, 464, 466, 482, 500, 511, 526, 535, 576, 576, 593, 640, 668]}, "(0, 0, ζ)": {"ζ = 0": [0, 0, 0, 69, 69, 69, 77, 77, 81, 89, 92, 92, 108, 108, 125, 136, 136, 140, 140, 145, 154, 187, 191, 191, 218, 218, 241, 242, 242, 267, 271, 271, 282, 282, 307, 331, 331, 361, 370, 370, 392, 392, 422, 432, 464, 465, 465, 465, 492, 516, 516, 571, 571, 587, 587, 592, 667], "ζ = 3/4*": [39, 39, 51, 60, 60, 64, 66, 66, 87, 87, 89, 107, 115, 115, 121, 126, 126, 133, 144, 144, 163, 191, 192, 192, 209, 209, 241, 251, 251, 254, 270, 270, 291, 298, 298, 332, 332, 334, 371, 376, 376, 396, 396, 437, 441, 462, 462, 468, 510, 530, 533, 533, 573, 573, 611, 611, 669], "ζ = 3/2": [41, 41, 62, 62, 62, 75, 75, 76, 85, 85, 87, 91, 106, 106, 120, 120, 125, 153, 153, 155, 163, 188, 188, 198, 198, 238, 253, 255, 255, 257, 272, 272, 278, 300, 303, 303, 322, 322, 351, 397, 397, 399, 399, 425, 447, 453, 471, 471, 502, 519, 533, 533, 586, 586, 611, 611, 665]}}, "density_of_states": {"bin_width_cm-1": 40, "percent_of_modes": [3, 12, 11, 11, 6, 5, 8, 7, 6, 6, 3, 8, 3, 4, 5, 2, 2]}, "mean_frequency_cm-1": 276, "mean_frequency_by_element_cm-1": {"Bi": 107, "Se": 285, "O": 360}, "debye_temperature_of_the_mean_frequency_K": 530, "widest_gap_cm-1": 14, "branch_groups": [{"branches": 56, "range_cm-1": [0, 651], "kinetic_energy_percent": {"O": 63, "Bi": 32}}, {"branches": 1, "range_cm-1": [665, 669], "kinetic_energy_percent": {"O": 99}}], "zero_point_energy_meV_per_atom": 51.4, "vibrational_free_energy_meV_per_atom": {"50 K": 51, "100 K": 48, "200 K": 33, "298 K": 9, "600 K": -101, "1000 K": -305}, "vibrational_entropy_J_per_K_mol_atoms": {"50 K": 3.4, "100 K": 9.0, "200 K": 19.0, "298 K": 26.7, "600 K": 42.4, "1000 K": 54.8}, "isochoric_heat_capacity_J_per_K_mol_atoms": {"50 K": 5.6, "100 K": 11.0, "200 K": 17.7, "298 K": 20.8, "600 K": 23.7, "1000 K": 24.5}, "isochoric_specific_heat_at_298_K_J_per_g_K": 0.26, "mean_on_site_force_constant_N_per_m": {"Bi": 199, "Se": 466, "O": 145}, "rms_displacement_along_one_axis_at_298_K_Å": {"Bi": 0.092, "Se": 0.091, "O": 0.118}, "rms_displacement_along_one_axis_at_0_K_Å": {"Bi": 0.032, "Se": 0.035, "O": 0.063}, "rms_displacement_by_axis_at_298_K_Å": {"Bi": {"c": 0.088, "perpendicular to c": 0.095}, "Se": {"c": 0.067, "perpendicular to c": 0.102}, "O": {"c": 0.1, "perpendicular to c": 0.126}}}, "structure": {"cell": {"a": 10.412, "c": 9.186}, "sites": [["Bi", "18f", 0.0471, 0.2372, 0.6597], ["Se", "3a", 0, 0, 0], ["O", "18f", 0.0363, 0.161, 0.8894], ["O", "18f", 0.0399, 0.203, 0.3922]], "relaxed_in": "r²SCAN", "starting_structure": "a calculated one from the Alexandria database"}, "ground_state": {"method": "r²SCAN", "program": "dft", "energy_above_hull_meV_per_atom": 103, "magnetic_order": "none"}, "notes_on_the_results": {"notes": ["The optical frequencies at Γ are without the shift of the longitudinal modes, which takes none above the highest.", "The zone's boundary is listed only where a wave doubles the cell. The softest mode there has 58% of its kinetic energy on Bi, 29% on O and 13% on Se, and moves the atoms mostly perpendicular to c. O moves furthest.", "The remaining notes are on the crystal's structure and ground state.", "Without spin–orbit coupling, a wide gap in r²SCAN of an oxide of Bi is typically within about 10% of the measured edge of absorption."]}, "run_times": {"this_property": ["r²SCAN single point (19 atoms, 128 k-points): 23 s on 4 vCPUs (AMD EPYC).", "r²SCAN single point, 91 runs: from 18 s (19 atoms, 128 k-points) to 55 s (38 atoms, 64 k-points) on 16 vCPUs (AMD EPYC), summing to 64 min.", "r²SCAN DFPT permittivity and Born charges with their ground state (19 atoms, 4×4×4 k-mesh, further k-points of its own for the field's response): 16 s on 16 vCPUs (AMD EPYC).", "phonopy, phonon spectrum and thermal properties from given force constants (19 atoms): 6 s on 4 vCPUs (Intel Xeon).", "phonopy, phonon density of states from given force constants (19 atoms): 2 s on 4 vCPUs (Intel Xeon).", "phonopy, phonon dispersion from given force constants (19 atoms): 1 s on 4 vCPUs (Intel Xeon).", "Together these used 17 vCPU-hours."]}}